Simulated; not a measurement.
{"formula": "SrCo2Al3", "space_group": "Cmcm", "property": "magnetic ground state among collinear orders", "method": {"name": "r²SCAN", "program": "dft", "known_error": "On metals of V to Ni other than oxides and halides in our tests, it told rightly whether a magnet has a net moment or is an antiferromagnet in 82 of 96, made strong magnets' net moments 14% too large on average, and gave moments to 13 of 22 that have no magnetic order. Its competing phases and elements may have used any of our builds. Put on one zero, their energies agreed within 0.13 meV per atom in nine of ten, but about one magnetic run in fifty ended in another state."}, "notes": ["The moments are spins alone, and a site's is that within a sphere whose radius is about 0.4 of its atom's shortest bond.", "r²SCAN puts the magnetic metals Cr, Fe and Co too low in energy beside many of their compounds, so one that has been made can seem unstable, most of all where that element is among its competing phases.", "Plain r²SCAN's moments in the antiferromagnetic metals that we tested were about right where the measured ones are large, but 1 to 2 μB too high where those are about 2 μB or less. Plain r²SCAN also gives moments, small or large, to many metals that have no magnetic order."], "caution": "Some of these results are doubtful; see the notes after them.", "values": {"magnetic_order": "antiferromagnetic", "kind_of_order_is_decided_in_this_method": true, "net_moment_μB_per_formula_unit": 0.0, "site_moments_μB": {"Co": [1.34, -1.34]}, "list_of_orders": [{"order": "the ground state's order (spins opposed in none of the Co–Co pairs at 2.55 Å, all at 4.07 Å and none at 4.14 Å)", "energy_meV_per_magnetic_atom": -10.8}, {"order": "spins opposed in none of the Co–Co pairs at 2.55 Å, all at 4.07 Å and all at 4.14 Å", "energy_meV_per_magnetic_atom": -10.5}, {"order": "spins opposed in none of the Co–Co pairs at 2.55 Å, half at 4.07 Å and all at 4.14 Å (1.0 μB on Co)", "energy_meV_per_magnetic_atom": -8.1}, {"order": "spins opposed in none of the Co–Co pairs at 2.55 Å, none at 4.07 Å and all at 4.14 Å (0.9 μB on Co)", "energy_meV_per_magnetic_atom": -7.1}, {"order": "parallel spins (0.9 μB on Co)", "energy_meV_per_magnetic_atom": 0}, {"order": "spins opposed in all of the Co–Co pairs at 2.55 Å, all at 4.07 Å and all at 4.14 Å (1.0 μB on Co)", "energy_meV_per_magnetic_atom": 43}]}, "structure": {"cell": {"a": 10.405, "b": 8.058, "c": 5.003}, "sites": [["Sr", "4c", 0, 0.1543, 0.25], ["Co", "8e", 0.2985, 0, 0], ["Al", "4c", 0, 0.5626, 0.25], ["Al", "8g", 0.2012, 0.7706, 0.25]], "relaxed_in": "r²SCAN", "starting_structure": "a calculated one from the Alexandria database"}, "ground_state": {"method": "r²SCAN", "program": "dft", "energy_above_hull_meV_per_atom": 121}, "notes_on_the_results": {"notes": ["By their coarse meshes of k-points, the list's energies can be several meV off.", "Spins are parallel out to 2.50 Å, and opposed in all of the Co–Co pairs at 4.15 Å and in none at 4.19 Å. The spins form alternating (010) layers, 4.0 Å apart.", "This is the lowest state found from 18 collinear starts. The list's distances and energies, per Co, are from rougher runs with fewer k-points, on the structure relaxed from parallel spins. With the two compared states relaxed and with the full k-points, this state lies 31 meV per Co below parallel spins. The list leaves out further states, from −0.2 up.", "This order ends lower than in the list, after a relaxation that strains the crystal by up to 2.6% and shifts atoms by up to 0.04 Å."]}}